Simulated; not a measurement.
{"formula": "PtGaAl4", "space_group": "I4_1/amd", "property": "orbital make-up of the electronic states", "method": {"name": "r²SCAN, with Löwdin's projections of the states", "program": "our DFT code", "known_error": "In our tests on 61 crystals, our DFT code and VASP agreed within 0.05 eV on a centre and 1 point on a share nine times in ten, but another choice of orbitals often changes a share by 10 to 60% of itself, and typically moves a centre by 0.1 eV, or by 0.3 for an early metal's d and 0.7 for a metal's p."}, "notes": ["Our DFT code projects the states on free atoms' orbitals, made orthogonal by Löwdin's method, and our own script averages over energy, so counts and shares are approximate.", "A shell's centre is the mean energy of the middle 80% of its filled states, over all its element's atoms, and its marks are the means around their 10% and 90% points. Its count includes its share of the bonds, so a formally empty shell has one too.", "Energies are from the Fermi level, and states are counted down to −12 eV, or −17 for Ga 4s, Ga 4p and Al 3p. A shell may have gaps between its marks, so its centre is a mean and needn't be a level. Weight in a distant band can pull a mark far out, and the centre too.", "Densities of states are of both spins, and are converged to about 5%, except beside narrow peaks and in dips. Those at the Fermi level are averaged over about 0.1 eV, so beside a steep edge they take in its tail.", "The rest of the states lies in shells that aren't named, such as most elements' outer s, or in no orbital, as between the atoms. Most metals' empty p shells aren't projected on, so their neighbours' counts and shares take in part of that weight.", "These states are calculated without spin–orbit coupling, which would split Pt 5d."], "structure": {"origin_choice": 2, "cell": {"a": 5.952, "c": 11.906}, "sites": [["Pt", "4a", 0, 0.75, 0.125], ["Ga", "4b", 0, 0.25, 0.375], ["Al", "16f", 0.2378, 0, 0]], "relaxed_in": "r²SCAN", "starting_structure": "a calculated one from the Alexandria database"}, "values": {"filled_shells": {"Pt 5d": {"electrons_per_atom": 9.0, "centre_eV": -4.81, "lower_mark_eV": -6.2, "upper_mark_eV": -3.1}, "Ga 4s": {"electrons_per_atom": 1.0, "centre_eV": -7.35, "lower_mark_eV": -10.3, "upper_mark_eV": -2.9}, "Ga 4p": {"electrons_per_atom": 2.7, "centre_eV": -3.65, "lower_mark_eV": -7.6, "upper_mark_eV": -0.9}, "Al 3p": {"electrons_per_atom": 2.0, "centre_eV": -4.06, "lower_mark_eV": -8.7, "upper_mark_eV": -0.8}}, "states_at_the_fermi_level_per_eV_per_atom": 0.23, "mean_states_per_eV_per_atom_in_ranges_from_the_fermi_level": {"−1.5 to 0 eV": 0.3, "−0.3 to 0 eV": 0.23, "0 to 0.3 eV": 0.21, "0 to 1.5 eV": 0.2}, "shares_at_the_fermi_level_percent": {"Al 3p": 58, "Ga 4p": 19, "Pt 5d": 4, "Ga 4s": 2, "the rest": 17}, "states_at_the_fermi_level_per_eV_per_atom_of_its_element": {"Pt 5d": 0.058, "Ga 4s": 0.022, "Ga 4p": 0.26, "Al 3p": 0.2}}, "ground_state": {"method": "r²SCAN", "program": "our DFT code", "energy_above_hull_meV_per_atom": 0, "magnetic_order": "none"}, "notes_on_the_results": {"notes": ["Within 1.5 eV of the Fermi level the density of states, per eV and atom and averaged over about 0.1 eV, is highest (0.39) at the lower end of that range. Within 1.5 eV of the Fermi level it is lowest (0.13) at +0.55 eV.", "The remaining notes are on the crystal's structure and ground state.", "The crystal's relaxation began in space group Imma with 12 atoms in the primitive cell, and ended within 0.03 Å of the higher symmetry of space group I4_1/amd."]}, "run_times": {"this_property": ["Our DFT code, r²SCAN single point with density of states (12 atoms, 7×7×7 k-mesh, 13×13×13 k-mesh for the density of states): 14 s on 16 vCPUs (AMD EPYC)."]}}